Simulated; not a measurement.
{"material": "amorphous SiO₂/largely crystalline HfO₂ with an oxide layer of Pm, at 10.9×10¹⁴ cations/cm²", "family": "thinner and thicker dipole layers between amorphous silica and largely crystalline hafnia", "design": {"dopant": "Pm", "codopant": null, "share": 50, "cations": 12}, "added_cations_1e14_per_cm2": {"Pm": 10.88}, "method": "Learned potentials made this structure. NEP89 quenched the two films, and PET-MAD relaxed them, and then, with every mass set to 25 u, melted the middle of the stack at 5000 K, held it at 3200 K for 4.5 ps, cooled it to 1400 K in 9 ps and then to 100 K, and relaxed it. r²SCAN in our DFT code at 500 eV (PAW, Γ point, dipole correction) then relaxed it for up to 12 steps, towards 0.12 eV/Å. Atoms tagged 0 stayed where the potentials put them, and those tagged 2 moved as one body. The undoped stacks' and crystalline oxides' values were calculated beforehand in our DFT code, with the same PAW files. A threshold shift is the vacuum step of a blank, which is the same stack with a layer of HfO₂, less this stack's. The learned potential is poor for open 4f shells, so it melted La in place of Pm, and only the DFT relaxation tells the two apart. There Pm is trivalent, with its 4f electrons held in the core, so their levels are left out of the gap. The blank's layer has as many cations as this one. What HSE06 adds to the blank is taken from a blank with eight. No cell was tested for whether bonds still join the silica to the hafnia.", "check_against_measurements": "At this dose the method failed its check. With La, Al and Y, mean shifts from the blank were 0.37 V off, where predicting no shift gives 0.29, though the three came out in the measured order. From the stack with no layer, which wasn't the check's zero, they were 0.20 V off. The measured values were interpolated or scaled from other doses, and the other elements and quantities are unchecked at this one. No measured shift was compared for Pm.", "limits": "There is no silicon channel, gate metal or fixed charge, and the layer was put at the interface by hand. The potentials have no explicit long-range electrostatics. PET-MAD's energies favour large dipoles more than r²SCAN's do, so it probably exaggerates differences between layers. The slab's free faces can set its gap. The melt's height is fixed by an assumed volume for each oxide, which the added thickness mostly repeats.", "note": "This is one small glass. Its step scatters from glass to glass by 0.6 to 1.2 V, depending on the layer, so only the mean of many is a prediction. A state's shares are as our DFT code divides it among the atoms, and another division would give other shares.", "caution": "Some of these results are doubtful; see the notes after them.", "zero_of_the_shifts": "The blank only adds HfO₂ to HfO₂, which should shift nothing, yet its vacuum step lies 0.41 ± 0.05 V from that of the stack with no layer, for an unknown cause. So the zero of these shifts is unsure by about that much, and those from the blank were mostly more negative than the measured ones.", "threshold_shift_of_all_cells_V": {"mean": -0.833, "standard_error": 0.078, "cells": 128, "mean_from_the_stack_with_no_layer": -0.423}, "r2SCAN": {"vacuum_step_hafnia_less_silica_eV": -0.791, "slab_gap_eV": 3.993, "highest_filled_state_shares": {"Si": 0.0, "O": 0.95, "Hf": 0.01, "Pm": 0.05}, "lowest_empty_state_shares": {"Si": 0.0, "O": 0.4, "Hf": 0.6, "Pm": 0.0}, "threshold_shift_V": -0.929, "largest_force_left_eV_per_angstrom": 0.062, "dopants": {"Pm": {"effective_coordination_number": 5.0, "oxygen_bond_angstrom": 2.351, "share_of_its_oxygens_on_Si": 0.54, "share_of_its_oxygens_on_Hf": 0.36}}, "Si_O_Si_bridges": 40, "oxygens_on_one_Si": 16, "O_O_bonds": 0}, "structure_from_the_learned_potentials": {"cell_angstrom": [10.5, 10.5, 31.0], "elements": "Si O O Si Si O O O O Si O O O Si O Si O Si O O O O Si O Si Si Si Si O O Si O O O Si Si Si Si O O O O Si O O O Si O O O O O O O O Si O O O O O O O O O Si O Si O Si O Si O O O Hf O O Hf O Hf Hf Hf O O Hf Hf O Hf O O O Hf O Hf O O O O O Hf Hf O O Hf O Hf O O O O O O Hf Hf O O Hf O O O O O Hf O Hf O O O Hf O Hf O O O Hf Hf O O Hf O O O O Pm Pm O O Pm O O O Pm O O Pm O Pm Pm O O O Pm O O Pm O Pm O O O Pm Pm O", "tags": "011110101110101011011100011100110011010010000101001111111101111000100001212211212121211222211211112122212211112111122122121122222212211212112121111111111111111111111111111111", "positions_angstrom": [[6.169, 8.598, 8.522], [8.934, 0.895, 13.166], [9.684, 5.015, 11.875], [8.151, 0.768, 11.659], [9.973, 5.239, 13.487], [3.147, 6.063, 6.763], [3.518, 6.393, 10.978], [7.966, 6.501, 6.02], [5.402, 8.007, 9.813], [7.315, 4.547, 14.593], [8.114, 1.012, 15.873], [3.481, 0.656, 8.183], [5.412, 1.491, 13.627], [1.668, 5.991, 7.453], [8.902, 4.276, 14.287], [1.436, 3.488, 6.154], [3.39, 10.275, 14.107], [0.017, 8.452, 11.049], [7.749, 8.847, 8.714], [3.526, 4.999, 15.482], [5.06, 1.167, 10.183], [3.203, 7.579, 14.019], [9.06, 3.06, 6.5], [9.16, 4.525, 7.144], [2.323, 1.757, 8.37], [0.08, 3.937, 11.009], [5.948, 2.624, 12.59], [1.996, 6.27, 10.466], [2.502, 4.258, 5.141], [5.231, 5.897, 5.363], [9.021, 8.055, 9.252], [0.447, 2.825, 12.062], [0.892, 1.212, 8.892], [1.892, 6.64, 8.933], [4.752, 7.488, 11.195], [8.929, 0.231, 14.704], [6.396, 6.218, 6.507], [4.146, 8.847, 13.624], [6.425, 4.864, 7.444], [9.197, 1.808, 7.533], [9.621, 6.796, 13.851], [5.918, 7.503, 7.363], [6.14, 3.351, 6.867], [2.119, 2.193, 6.818], [5.834, 2.175, 7.937], [3.015, 2.753, 9.494], [3.899, 4.96, 5.79], [4.205, 8.812, 11.983], [10.445, 3.09, 5.559], [4.702, 3.563, 6.118], [4.601, 1.147, 16.084], [0.169, 9.445, 12.266], [1.489, 4.781, 10.757], [9.969, 3.283, 9.649], [5.732, 6.658, 12.128], [3.796, 2.025, 10.766], [6.347, 3.988, 13.373], [9.062, 0.948, 10.25], [7.493, 2.953, 5.985], [3.882, 9.181, 17.209], [9.031, 7.661, 10.873], [10.424, 8.908, 9.461], [0.035, 0.192, 15.084], [9.209, 6.753, 8.351], [0.376, 6.528, 6.532], [5.028, 0.92, 8.601], [6.723, 3.898, 15.936], [9.854, 1.72, 9.015], [5.696, 10.062, 8.101], [9.309, 6.097, 6.903], [1.32, 4.409, 7.514], [4.071, 1.282, 14.558], [7.408, 10.175, 24.041], [5.626, 8.816, 22.201], [2.154, 2.439, 25.807], [5.658, 3.811, 24.332], [9.153, 8.833, 22.153], [8.406, 9.186, 14.808], [3.91, 6.394, 25.434], [6.784, 7.663, 17.17], [2.158, 3.809, 24.334], [5.652, 10.112, 20.399], [9.157, 9.061, 24.334], [3.646, 0.884, 20.014], [5.66, 5.249, 25.858], [7.285, 2.293, 21.731], [0.384, 7.281, 21.668], [7.406, 7.649, 23.85], [0.41, 6.396, 25.434], [0.405, 7.648, 23.85], [9.157, 7.69, 25.807], [2.153, 1.087, 22.065], [2.014, 10.138, 20.667], [5.659, 10.499, 25.857], [2.256, 4.927, 20.285], [8.999, 6.327, 21.409], [0.668, 6.157, 19.946], [9.168, 3.149, 22.098], [2.155, 7.689, 25.809], [5.589, 8.798, 14.31], [2.157, 9.06, 24.336], [7.409, 6.396, 25.434], [3.902, 7.648, 23.851], [2.171, 8.788, 22.212], [0.408, 1.146, 25.432], [0.408, 10.174, 24.044], [0.534, 2.366, 21.699], [3.948, 6.194, 20.069], [0.794, 7.908, 16.45], [6.093, 4.879, 18.437], [0.404, 2.398, 23.848], [3.916, 3.554, 20.153], [0.496, 8.675, 20.232], [5.507, 4.768, 20.328], [7.433, 7.52, 21.794], [9.158, 10.499, 25.858], [3.901, 2.398, 23.848], [3.542, 0.565, 17.886], [0.409, 4.925, 24.045], [2.158, 10.498, 25.858], [2.199, 3.617, 22.169], [5.655, 2.441, 25.803], [9.86, 5.386, 17.338], [3.936, 7.466, 21.707], [2.16, 5.248, 25.859], [3.908, 1.147, 25.432], [9.155, 2.441, 25.803], [3.908, 4.924, 24.044], [5.655, 7.69, 25.806], [9.158, 3.812, 24.332], [2.15, 1.933, 17.234], [7.408, 1.147, 25.431], [3.907, 10.174, 24.044], [5.544, 1.049, 21.797], [9.178, 2.622, 18.13], [5.657, 9.062, 24.333], [3.849, 2.22, 21.697], [7.403, 2.4, 23.847], [5.597, 3.558, 22.185], [9.11, 9.762, 20.192], [9.159, 5.249, 25.858], [7.718, 0.71, 20.565], [7.409, 4.926, 24.042], [7.243, 8.694, 20.162], [7.023, 2.521, 17.733], [0.004, 0.869, 17.48], [4.605, 3.126, 11.729], [0.796, 3.445, 20.029], [6.269, 9.687, 16.4], [1.159, 7.332, 11.358], [2.816, 1.096, 11.551], [2.435, 5.287, 18.182], [8.971, 7.287, 16.593], [2.204, 6.282, 21.91], [7.07, 6.133, 14.801], [3.374, 4.885, 13.363], [7.188, 3.484, 20.156], [9.356, 4.652, 19.446], [7.504, 7.892, 12.944], [1.832, 10.14, 18.582], [7.444, 9.859, 11.693], [2.962, 2.409, 14.245], [1.174, 1.082, 13.045], [3.856, 8.892, 20.25], [9.168, 9.576, 18.241], [1.003, 8.187, 14.282], [5.691, 0.449, 18.498], [1.557, 4.17, 16.522], [0.084, 0.722, 20.556], [5.864, 6.278, 21.654], [1.01, 5.055, 14.01], [2.183, 7.76, 18.227], [5.357, 5.954, 16.621], [7.175, 2.091, 11.711]]}, "structure_after_r2SCAN": {"cell_angstrom": [10.5, 10.5, 31.0], "elements": "Si O O Si Si O O O O Si O O O Si O Si O Si O O O O Si O Si Si Si Si O O Si O O O Si Si Si Si O O O O Si O O O Si O O O O O O O O Si O O O O O O O O O Si O Si O Si O Si O O O Hf O O Hf O Hf Hf Hf O O Hf Hf O Hf O O O Hf O Hf O O O O O Hf Hf O O Hf O Hf O O O O O O Hf Hf O O Hf O O O O O Hf O Hf O O O Hf O Hf O O O Hf Hf O O Hf O O O O Pm Pm O O Pm O O O Pm O O Pm O Pm Pm O O O Pm O O Pm O Pm O O O Pm Pm O", "tags": "011110101110101011011100011100110011010010000101001111111101111000100001212211212121211222211211112122212211112111122122121122222212211212112121111111111111111111111111111111", "positions_angstrom": [[6.169, 8.598, 8.522], [8.944, 0.875, 13.087], [9.741, 5.07, 11.791], [8.136, 0.733, 11.604], [10.044, 5.253, 13.404], [3.147, 6.063, 6.763], [3.542, 6.345, 10.988], [7.966, 6.501, 6.02], [5.366, 7.978, 9.76], [7.4, 4.518, 14.424], [8.014, 0.924, 15.745], [3.481, 0.656, 8.183], [5.374, 1.521, 13.445], [1.668, 5.991, 7.453], [8.99, 4.249, 14.158], [1.436, 3.488, 6.154], [3.342, 10.29, 13.952], [0.061, 8.464, 11.02], [7.749, 8.847, 8.714], [3.679, 4.943, 15.272], [5.031, 1.174, 10.181], [3.17, 7.6, 13.938], [9.06, 3.06, 6.5], [9.16, 4.525, 7.144], [2.323, 1.757, 8.37], [0.099, 3.923, 10.991], [5.964, 2.651, 12.448], [2.019, 6.244, 10.462], [2.502, 4.258, 5.141], [5.231, 5.897, 5.363], [9.024, 8.058, 9.258], [0.39, 2.819, 12.069], [0.892, 1.212, 8.892], [1.892, 6.64, 8.933], [4.767, 7.473, 11.163], [8.916, 0.193, 14.613], [6.396, 6.218, 6.507], [4.122, 8.852, 13.523], [6.425, 4.864, 7.444], [9.197, 1.808, 7.533], [9.693, 6.812, 13.788], [5.918, 7.503, 7.363], [6.14, 3.351, 6.867], [2.119, 2.193, 6.818], [5.834, 2.175, 7.937], [3.027, 2.79, 9.438], [3.899, 4.96, 5.79], [4.162, 8.8, 11.886], [10.445, 3.09, 5.559], [4.702, 3.563, 6.118], [4.64, 1.119, 15.875], [0.276, 9.482, 12.214], [1.542, 4.741, 10.76], [9.98, 3.284, 9.629], [5.804, 6.703, 12.069], [3.769, 2.056, 10.726], [6.442, 4.002, 13.187], [9.068, 0.911, 10.213], [7.493, 2.953, 5.985], [3.951, 9.128, 16.967], [9.051, 7.7, 10.894], [10.443, 8.894, 9.432], [0.033, 0.204, 14.986], [9.209, 6.753, 8.351], [0.376, 6.528, 6.532], [5.028, 0.92, 8.601], [6.794, 3.84, 15.738], [9.854, 1.72, 9.015], [5.696, 10.062, 8.101], [9.309, 6.097, 6.903], [1.32, 4.409, 7.514], [4.049, 1.284, 14.381], [7.541, 10.019, 23.725], [5.76, 8.696, 21.887], [2.288, 2.283, 25.491], [5.792, 3.654, 24.016], [9.306, 8.668, 21.835], [8.428, 9.133, 14.687], [4.043, 6.238, 25.118], [6.837, 7.598, 16.947], [2.291, 3.653, 24.018], [5.797, 9.993, 20.096], [9.291, 8.905, 24.018], [3.748, 0.782, 19.721], [5.794, 5.093, 25.542], [7.428, 2.178, 21.409], [0.499, 7.145, 21.342], [7.54, 7.493, 23.534], [0.543, 6.24, 25.118], [0.538, 7.492, 23.534], [9.291, 7.534, 25.491], [2.266, 0.968, 21.762], [2.134, 10.022, 20.378], [5.793, 10.343, 25.541], [2.39, 4.846, 19.961], [9.106, 6.176, 21.045], [0.776, 6.026, 19.649], [9.306, 3.022, 21.799], [2.288, 7.533, 25.493], [5.592, 8.834, 14.16], [2.29, 8.904, 24.02], [7.543, 6.239, 25.118], [4.036, 7.492, 23.535], [2.287, 8.661, 21.907], [0.541, 0.99, 25.116], [0.541, 10.017, 23.728], [0.66, 2.256, 21.372], [4.109, 6.065, 19.801], [0.792, 7.894, 16.262], [6.189, 4.701, 18.158], [0.537, 2.241, 23.532], [4.042, 3.435, 19.843], [0.65, 8.538, 19.894], [5.64, 4.637, 20.045], [7.57, 7.376, 21.474], [9.291, 10.343, 25.542], [4.035, 2.241, 23.532], [3.604, 0.515, 17.622], [0.543, 4.769, 23.729], [2.292, 10.342, 25.542], [2.327, 3.493, 21.857], [5.789, 2.284, 25.487], [9.934, 5.358, 17.107], [4.072, 7.35, 21.392], [2.294, 5.091, 25.543], [4.042, 0.99, 25.116], [9.288, 2.284, 25.487], [4.042, 4.768, 23.728], [5.789, 7.534, 25.49], [9.292, 3.655, 24.016], [2.174, 1.923, 16.994], [7.542, 0.991, 25.114], [4.041, 10.017, 23.728], [5.668, 0.935, 21.469], [9.296, 2.534, 17.862], [5.791, 8.905, 24.017], [3.966, 2.101, 21.381], [7.537, 2.244, 23.531], [5.735, 3.424, 21.867], [9.234, 9.629, 19.877], [9.292, 5.093, 25.542], [7.852, 0.572, 20.29], [7.542, 4.77, 23.726], [7.374, 8.571, 19.858], [7.141, 2.435, 17.479], [0.117, 0.819, 17.305], [4.59, 3.195, 11.642], [0.924, 3.345, 19.709], [6.29, 9.595, 16.238], [1.172, 7.313, 11.341], [2.752, 1.157, 11.489], [2.583, 5.328, 17.888], [9.02, 7.233, 16.362], [2.331, 6.167, 21.594], [7.176, 6.109, 14.65], [3.316, 4.8, 13.197], [7.37, 3.378, 19.843], [9.523, 4.51, 19.129], [7.523, 7.891, 12.903], [1.901, 10.088, 18.293], [7.438, 9.82, 11.662], [2.904, 2.405, 14.104], [1.15, 1.079, 12.983], [3.97, 8.788, 19.95], [9.292, 9.485, 17.941], [1.035, 8.192, 14.145], [5.827, 0.403, 18.21], [1.746, 4.131, 16.293], [0.19, 0.604, 20.248], [6.008, 6.151, 21.37], [1.088, 5.043, 13.911], [2.196, 7.733, 17.936], [5.506, 5.826, 16.416], [7.177, 2.066, 11.583]]}, "notes_on_the_results": {"known_limit": "Where our DFT code holds a lanthanide's 4f shell in the core, it uses pslibrary's PAW files with an added f projector. That projector was set by agreement with VASP, so a repeat in VASP isn't wholly independent. "}, "run_times": ["melt and quench of 2 cells with the learned potential PET-MAD, 64 runs (174 atoms): 4,081 to 6,000 s each on 4 vCPUs (AMD EPYC).", "r²SCAN relaxation in our DFT code, 128 runs (174 atoms): 169 to 997 s each on 16 vCPUs (AMD EPYC, Intel Xeon).", "HSE06 single point in our DFT code, 4 runs (174 atoms): 548 to 1,548 s each on 16 vCPUs (AMD EPYC, Intel Xeon)."]}